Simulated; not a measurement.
{"material": "MoNi₄ on GaN(10-10)", "family": "contacts to nitride semiconductors", "design": {"semiconductor": "GaN", "face": "(10-10)", "contact": "MoNi4"}, "name": "MoNi₄ on GaN(10-10)", "semiconductor": "GaN", "semiconductor_face": "(10-10)", "contact": "MoNi4", "contact_structure": "relaxed from COD 1523776", "contact_space_group": "I4/m", "spin": "none, so any magnetic order is left out", "terminating_element": null, "segregated_element": null, "method": "Periodic cells of alternating semiconductor and contact, each with two interfaces and its own orientation of the contact, which takes the strain. The learned potential PET-MAD chose each cell's endings and arrangement. Our DFT code then relaxed all but the semiconductor's middle in r²SCAN (PAW, 480 eV). A barrier joins r²SCAN's Fermi level to the bulk's HSE06 band edges through the electrostatic potential in that middle, with spin–orbit coupling in the valence edge. It and the interface energy are means of the cell's two interfaces. The interface energy is against the bulk semiconductor and the strained contact, whose strain energy is the learned potential's, at the chemical potentials given, which are in the middle of any range that is left free, and against the pure element for any added atoms. That with no reservoir has each cell at the potentials that favour it least, of those that the two crystals allow. A relaxation has settled once its forces are under 0.12 eV/Å and the next step promises under 0.03 eV, or once they are under 0.35 eV/Å and two steps have gained under 0.03 eV.", "check_against_measurements": {"summary": "This method failed its comparison with measurements on such contacts. Against published electron barriers of 13 contacts on GaN and AlN, it was 1.16 eV off (root mean square), though studies of n-type and p-type layers differ by more than that among themselves. Within one study, the difference between two contacts was 1.00 eV off, which is worse than the 0.42 eV of predicting none. AlGaN₂, BN, most compounds and interface energies are unchecked. That comparison came before the search was made to favour stoichiometric faces, and a rerun of most of its cases was still worse than predicting none. The calculated gaps of GaN and AlN are 3.15 and 5.61 eV, against a measured 3.43 (Liu et al., MRS Proceedings) and 6.02 (Physical Review B 82, 075208, 2010). So these values are this method's, and aren't known to be a real contact's.", "properties": {}}, "notes": ["with one cell, the barrier is that of the arrangement found, and another search could give a different one", "every interface is clean and at 0 K; the search lets the outer 3 to 4 Å of each crystal mix, which for a reactive metal can take up most or all of the contact, as that may be only 11 Å thick", "the search is short and can miss the lowest arrangement, and the barriers have no image lowering or band bending", "the k-mesh is shifted to leave out the zone's centre, so states at a band's very edge aren't sampled; a negative barrier means that the Fermi level lies in the band, and its size is rough", "VASP supplied the band edges' small steps from the k-mesh to the true extrema, and the spin–orbit shift", "in choosing the cells, any more or less N than a stoichiometric face has was priced at whichever end of the semiconductor's range of chemical potentials favours it least"], "electron_barrier_eV": 1.02, "hole_barrier_eV": 2.13, "hse06_band_gap_eV": 3.15, "interface_energy_J_per_m2": 2.42, "interface_energy_with_no_reservoir_J_per_m2": 2.43, "values_are": "means over the cells", "cells_without_a_result": 0, "barrier_standard_error_eV": 0.4, "barrier_standard_error_is": "from the difference between a cell's two interfaces", "chemical_potentials_against_the_elements_eV": {"Ga": -0.65, "N": -0.65, "Mo": -0.09, "Ni": -0.02}, "cells": [{"contact_face": "(110)", "contact_strains_percent": [0.4, -6.6], "area_angstrom2": 66.2, "formula": "Ga60Mo20N60Ni76", "electron_barrier_eV": 1.02, "hole_barrier_eV": 2.13, "interface_energy_J_per_m2": 2.42, "rough_electron_barriers_at_the_semiconductors_upper_and_lower_faces_from_the_field_in_its_middle_eV": [0.62, 1.43], "k_mesh": [4, 4, 1], "largest_force_eV_per_angstrom": 0.059, "relaxation_settled": true, "thickest_mixed_layer_angstrom": 0.0, "contact_atoms": 96, "contact_atoms_over_3.6_angstrom_from_the_semiconductors": 65, "structure_from_the_learned_potential": {"lattice_angstrom": [[6.377, 0.0, 0.0], [0.0, 10.388, 0.0], [2.115, -1.796, 37.187]], "species": ["Ni", "Ni", "Ni", "Ni", "Ni", "Mo", "Mo", "Mo", "Mo", "Mo", "Ni", "Ni", "Ni", "Ni", "Ni", "Ni", "Ni", "Ni", "Ni", "Ga", "N", "Ga", "Ga", "N", "Ga", "N", "N", "N", "Ga", "N", "Ga", "N", "Ga", "N", "Ga", "Ga", "Ga", "N", "Ga", "N", "Ga", "N", "N", "N", "N", "N", "N", "Ga", "Ga", "Ga", "Ga", "Ga", "N", "Ga", "N", "Ga", "N", "Ga", "N", "Ga", "N", "Ga", "N", "Ga", "N", "Ga", "N", "Ga", "N", "Ga", "N", "Ga", "N", "Ga", "N", "Ga", "N", "Ga", "N", "Ga", "N", "Ga", "N", "Ga", "N", "Ga", "N", "Ga", "N", "Ga", "N", "Ga", "N", "Ga", "N", "Ga", "N", "Ga", "N", "Ga", "N", "Ga", "N", "Ga", "N", "Ga", "N", "Ga", "N", "Ga", "N", "Ga", "N", "Ga", "N", "Ga", "Ga", "Ga", "N", "N", "Ga", "N", "N", "N", "N", "Ga", "N", "Ga", "N", "Ga", "Ga", "Ga", "N", "Ga", "N", "Ga", "Ga", "N", "N", "Ni", "Ni", "Ni", "Ni", "Ni", "Ni", "Ni", "Mo", "Mo", "Mo", "Mo", "Mo", "Ni", "Ni", "Ni", "Ni", "Ni", "Ni", "Ni", "Ni", "Ni", "Ni", "Ni", "Ni", "Ni", "Ni", "Ni", "Ni", "Ni", "Ni", "Ni", "Ni", "Mo", "Mo", "Mo", "Mo", "Mo", "Ni", "Ni", "Ni", "Ni", "Ni", "Ni", "Ni", "Ni", "Ni", "Ni", "Ni", "Ni", "Ni", "Ni", "Ni", "Ni", "Ni", "Ni", "Ni", "Ni", "Mo", "Mo", "Mo", "Mo", "Mo", "Ni", "Ni", "Ni", "Ni", "Ni", "Ni", "Ni", "Ni", "Ni", "Ni", "Ni", "Ni", "Ni", "Ni", "Ni"], "cartesian_positions_angstrom": [[5.733, 0.258, -14.153], [1.86, 8.569, -14.096], [0.682, 4.388, -14.073], [4.44, 6.495, -14.052], [3.194, 2.335, -13.991], [4.149, 8.795, -13.308], [5.598, 2.548, -13.291], [2.945, 4.616, -13.206], [1.659, 0.51, -13.19], [0.404, 6.7, -13.166], [0.011, 9.065, -12.492], [5.298, 4.893, -12.454], [3.994, 0.613, -12.434], [2.609, 6.721, -12.325], [1.495, 2.852, -12.104], [2.245, 8.97, -11.715], [3.978, 2.927, -11.646], [4.905, 7.27, -11.61], [6.286, 1.006, -11.556], [1.63, 5.249, -10.304], [1.573, 3.263, -10.206], [4.65, 10.279, -10.186], [4.78, 5.243, -10.089], [4.825, 8.349, -10.052], [1.601, 0.058, -9.985], [4.711, 3.313, -9.994], [1.672, 8.51, -9.967], [6.292, 0.678, -9.271], [6.352, 2.65, -9.258], [0.066, 5.827, -9.234], [0.076, 7.776, -9.2], [3.168, 5.818, -9.18], [3.117, 2.617, -9.153], [3.188, 0.673, -9.129], [3.219, 7.746, -9.139], [0.026, 5.19, -7.377], [6.353, 10.381, -7.364], [6.374, 3.233, -7.385], [3.18, 5.187, -7.345], [0.014, 8.431, -7.353], [3.187, 10.376, -7.313], [3.158, 3.239, -7.326], [3.21, 8.427, -7.313], [4.798, 5.823, -6.455], [1.571, 0.638, -6.447], [4.783, 0.646, -6.434], [1.595, 5.839, -6.431], [4.779, 2.604, -6.448], [1.569, 2.594, -6.427], [4.805, 7.781, -6.427], [1.603, 7.794, -6.422], [4.786, -0.0, -4.592], [4.787, 8.431, -4.596], [4.786, 5.193, -4.604], [4.783, 3.236, -4.607], [1.589, 0.0, -4.595], [1.594, 8.435, -4.592], [1.593, 5.194, -4.594], [1.589, 3.237, -4.597], [3.188, 7.792, -3.682], [3.188, 5.836, -3.682], [3.188, 2.599, -3.682], [3.188, 0.642, -3.682], [6.377, 7.792, -3.682], [6.377, 5.836, -3.682], [6.377, 2.599, -3.682], [6.377, 0.642, -3.682], [6.377, 0.002, -1.841], [6.377, 8.433, -1.841], [6.377, 5.196, -1.841], [6.377, 3.239, -1.841], [3.188, 0.002, -1.841], [3.188, 8.433, -1.841], [3.188, 5.196, -1.841], [3.188, 3.239, -1.841], [4.783, 7.792, -0.92], [4.783, 5.836, -0.92], [4.783, 2.599, -0.92], [4.783, 0.642, -0.92], [1.594, 7.792, -0.92], [1.594, 5.836, -0.92], [1.594, 2.599, -0.92], [1.594, 0.642, -0.92], [1.594, 0.002, 0.92], [1.594, 8.433, 0.92], [1.594, 5.196, 0.92], [1.594, 3.239, 0.92], [4.783, 0.002, 0.92], [4.783, 8.433, 0.92], [4.783, 5.196, 0.92], [4.783, 3.239, 0.92], [6.377, 7.792, 1.841], [6.377, 5.836, 1.841], [6.377, 2.599, 1.841], [6.377, 0.642, 1.841], [3.188, 7.792, 1.841], [3.188, 5.836, 1.841], [3.188, 2.599, 1.841], [3.188, 0.642, 1.841], [3.188, 0.002, 3.682], [3.188, 8.433, 3.682], [3.188, 5.196, 3.682], [3.188, 3.239, 3.682], [6.377, 0.002, 3.682], [6.377, 8.433, 3.682], [6.377, 5.196, 3.682], [6.377, 3.239, 3.682], [1.583, 7.787, 4.578], [1.6, 5.828, 4.611], [1.603, 2.61, 4.611], [1.586, 0.657, 4.594], [4.779, 7.776, 4.569], [4.78, 5.819, 4.629], [4.791, 2.614, 4.607], [4.788, 0.661, 4.578], [4.79, 10.385, 6.374], [1.571, 10.386, 6.403], [1.611, 5.195, 6.438], [4.718, 8.442, 6.395], [1.539, 8.448, 6.414], [4.8, 5.192, 6.475], [4.849, 3.237, 6.505], [1.648, 3.241, 6.516], [3.193, 0.642, 7.243], [0.022, 5.95, 7.291], [3.137, 7.761, 7.278], [6.357, 0.593, 7.369], [6.299, 7.912, 7.339], [3.19, 5.811, 7.396], [0.074, 2.535, 7.402], [3.26, 2.584, 7.427], [3.237, 10.271, 8.977], [2.902, 8.423, 9.045], [0.192, 5.705, 9.14], [5.937, 8.608, 9.206], [6.261, 0.175, 9.298], [3.118, 5.499, 9.32], [0.501, 2.615, 9.399], [3.627, 2.844, 9.418], [5.354, 3.612, 9.68], [2.068, 1.739, 9.941], [1.237, 8.306, 9.957], [1.295, 3.993, 10.418], [4.284, 1.338, 10.479], [3.253, 7.537, 10.618], [5.03, 5.791, 10.811], [5.406, 8.203, 11.083], [3.594, 3.762, 11.351], [0.046, 1.854, 11.381], [1.251, 6.11, 11.509], [2.498, 10.088, 11.535], [4.897, 10.251, 12.249], [5.98, 4.124, 12.278], [2.272, 1.984, 12.409], [1.072, 8.335, 12.423], [3.478, 6.088, 12.498], [4.565, 2.176, 13.047], [3.411, 8.397, 13.089], [5.797, 6.447, 13.106], [1.909, 4.296, 13.119], [0.736, 0.187, 13.16], [4.268, 4.432, 13.951], [5.622, 8.694, 13.975], [0.434, 2.474, 13.931], [1.715, 6.599, 13.999], [3.074, 0.298, 13.922], [2.754, 2.6, 14.764], [4.045, 6.752, 14.81], [5.321, 0.569, 14.78], [0.16, 4.74, 14.769], [1.534, 8.868, 14.795], [5.049, 2.834, 15.627], [6.335, 7.007, 15.655], [1.248, 0.773, 15.618], [2.494, 4.899, 15.613], [3.813, 9.06, 15.626], [4.802, 5.129, 16.485], [6.11, 9.306, 16.476], [0.976, 3.068, 16.456], [2.273, 7.203, 16.483], [3.545, 0.973, 16.462], [3.26, 3.246, 17.308], [4.547, 7.402, 17.323], [5.826, 1.178, 17.307], [0.717, 5.324, 17.314], [2.009, 9.482, 17.304], [5.571, 3.47, 18.11], [0.479, 7.623, 18.114], [1.752, 1.393, 18.097], [3.022, 5.538, 18.114], [4.307, 9.706, 18.105], [4.033, 1.59, 18.947], [5.308, 5.734, 18.954], [0.217, 9.896, 18.939], [1.485, 3.659, 18.958], [2.756, 7.815, 18.95], [6.344, 1.805, 19.782], [1.232, 5.948, 19.798], [2.511, 10.111, 19.785], [3.785, 3.874, 19.808], [5.059, 8.033, 19.781], [6.093, 4.098, 20.647], [0.98, 8.249, 20.634], [2.27, 2.013, 20.643], [3.531, 6.169, 20.633], [4.828, 10.337, 20.608], [4.573, 2.202, 21.495], [5.8, 6.369, 21.477], [0.718, 0.148, 21.479], [1.996, 4.278, 21.517], [3.267, 8.438, 21.465], [0.468, 2.438, 22.286], [1.732, 6.545, 22.265], [3.078, 0.332, 22.244], [4.288, 4.496, 22.272], [5.542, 8.69, 22.242]]}, "structure_relaxed_in_r2scan": {"lattice_angstrom": [[6.377, 0.0, 0.0], [0.0, 10.388, 0.0], [2.105, -1.759, 37.225]], "species": ["Ni", "Ni", "Ni", "Ni", "Ni", "Mo", "Mo", "Mo", "Mo", "Mo", "Ni", "Ni", "Ni", "Ni", "Ni", "Ni", "Ni", "Ni", "Ni", "Ga", "N", "Ga", "Ga", "N", "Ga", "N", "N", "N", "Ga", "N", "Ga", "N", "Ga", "N", "Ga", "Ga", "Ga", "N", "Ga", "N", "Ga", "N", "N", "N", "N", "N", "N", "Ga", "Ga", "Ga", "Ga", "Ga", "N", "Ga", "N", "Ga", "N", "Ga", "N", "Ga", "N", "Ga", "N", "Ga", "N", "Ga", "N", "Ga", "N", "Ga", "N", "Ga", "N", "Ga", "N", "Ga", "N", "Ga", "N", "Ga", "N", "Ga", "N", "Ga", "N", "Ga", "N", "Ga", "N", "Ga", "N", "Ga", "N", "Ga", "N", "Ga", "N", "Ga", "N", "Ga", "N", "Ga", "N", "Ga", "N", "Ga", "N", "Ga", "N", "Ga", "N", "Ga", "N", "Ga", "N", "Ga", "Ga", "Ga", "N", "N", "Ga", "N", "N", "N", "N", "Ga", "N", "Ga", "N", "Ga", "Ga", "Ga", "N", "Ga", "N", "Ga", "Ga", "N", "N", "Ni", "Ni", "Ni", "Ni", "Ni", "Ni", "Ni", "Mo", "Mo", "Mo", "Mo", "Mo", "Ni", "Ni", "Ni", "Ni", "Ni", "Ni", "Ni", "Ni", "Ni", "Ni", "Ni", "Ni", "Ni", "Ni", "Ni", "Ni", "Ni", "Ni", "Ni", "Ni", "Mo", "Mo", "Mo", "Mo", "Mo", "Ni", "Ni", "Ni", "Ni", "Ni", "Ni", "Ni", "Ni", "Ni", "Ni", "Ni", "Ni", "Ni", "Ni", "Ni", "Ni", "Ni", "Ni", "Ni", "Ni", "Mo", "Mo", "Mo", "Mo", "Mo", "Ni", "Ni", "Ni", "Ni", "Ni", "Ni", "Ni", "Ni", "Ni", "Ni", "Ni", "Ni", "Ni", "Ni", "Ni"], "cartesian_positions_angstrom": [[5.729, 0.21, -14.168], [1.856, 8.527, -14.102], [0.673, 4.339, -14.058], [4.439, 6.454, -14.05], [3.218, 2.285, -13.993], [4.13, 8.743, -13.353], [5.6, 2.488, -13.324], [2.928, 4.544, -13.237], [1.653, 0.456, -13.166], [0.381, 6.648, -13.194], [-0.004, 9.017, -12.502], [5.272, 4.856, -12.456], [3.988, 0.548, -12.447], [2.574, 6.637, -12.335], [1.49, 2.836, -12.088], [2.218, 8.88, -11.71], [4.019, 2.856, -11.644], [4.847, 7.278, -11.601], [6.265, 0.992, -11.55], [1.655, 5.28, -10.335], [1.58, 3.298, -10.178], [4.632, 10.306, -10.182], [4.798, 5.258, -10.093], [4.825, 8.371, -10.049], [1.607, 0.086, -10.026], [4.715, 3.328, -10.0], [1.67, 8.549, -9.932], [6.298, 0.703, -9.266], [6.362, 2.676, -9.262], [0.081, 5.85, -9.232], [0.073, 7.798, -9.199], [3.187, 5.837, -9.17], [3.114, 2.644, -9.157], [3.176, 0.699, -9.121], [3.22, 7.765, -9.135], [0.033, 5.203, -7.386], [6.354, 10.396, -7.381], [6.375, 3.247, -7.378], [3.186, 5.2, -7.347], [0.014, 8.448, -7.346], [3.181, 10.392, -7.319], [3.163, 3.253, -7.32], [3.213, 8.443, -7.305], [4.805, 5.835, -6.451], [1.566, 0.647, -6.442], [4.784, 0.655, -6.435], [1.599, 5.849, -6.426], [4.781, 2.611, -6.451], [1.572, 2.602, -6.431], [4.807, 7.79, -6.427], [1.603, 7.804, -6.426], [4.786, 0.002, -4.599], [4.787, 8.435, -4.588], [4.787, 5.196, -4.609], [4.783, 3.239, -4.601], [1.588, 0.002, -4.6], [1.595, 8.438, -4.586], [1.593, 5.196, -4.598], [1.589, 3.24, -4.592], [3.188, 7.792, -3.682], [3.188, 5.836, -3.682], [3.188, 2.599, -3.682], [3.188, 0.642, -3.682], [6.377, 7.792, -3.682], [6.377, 5.836, -3.682], [6.377, 2.599, -3.682], [6.377, 0.642, -3.682], [6.377, 0.002, -1.841], [6.377, 8.433, -1.841], [6.377, 5.196, -1.841], [6.377, 3.239, -1.841], [3.188, 0.002, -1.841], [3.188, 8.433, -1.841], [3.188, 5.196, -1.841], [3.188, 3.239, -1.841], [4.783, 7.792, -0.92], [4.783, 5.836, -0.92], [4.783, 2.599, -0.92], [4.783, 0.642, -0.92], [1.594, 7.792, -0.92], [1.594, 5.836, -0.92], [1.594, 2.599, -0.92], [1.594, 0.642, -0.92], [1.594, 0.002, 0.92], [1.594, 8.433, 0.92], [1.594, 5.196, 0.92], [1.594, 3.239, 0.92], [4.783, 0.002, 0.92], [4.783, 8.433, 0.92], [4.783, 5.196, 0.92], [4.783, 3.239, 0.92], [6.377, 7.792, 1.841], [6.377, 5.836, 1.841], [6.377, 2.599, 1.841], [6.377, 0.642, 1.841], [3.188, 7.792, 1.841], [3.188, 5.836, 1.841], [3.188, 2.599, 1.841], [3.188, 0.642, 1.841], [3.188, 0.002, 3.682], [3.188, 8.433, 3.682], [3.188, 5.196, 3.682], [3.188, 3.239, 3.682], [6.377, 0.002, 3.682], [6.377, 8.433, 3.682], [6.377, 5.196, 3.682], [6.377, 3.239, 3.682], [1.583, 7.788, 4.583], [1.601, 5.83, 4.603], [1.601, 2.607, 4.615], [1.587, 0.655, 4.589], [4.781, 7.774, 4.574], [4.782, 5.82, 4.622], [4.789, 2.611, 4.611], [4.788, 0.659, 4.572], [4.789, 10.385, 6.378], [1.571, 10.387, 6.408], [1.618, 5.198, 6.438], [4.728, 8.44, 6.391], [1.542, 8.446, 6.41], [4.804, 5.194, 6.481], [4.84, 3.241, 6.493], [1.646, 3.246, 6.503], [3.193, 0.642, 7.237], [0.032, 5.941, 7.294], [3.143, 7.759, 7.281], [6.355, 0.619, 7.344], [6.306, 7.905, 7.353], [3.197, 5.814, 7.388], [0.072, 2.555, 7.408], [3.254, 2.584, 7.432], [3.222, 10.273, 8.991], [2.946, 8.416, 9.044], [0.234, 5.675, 9.154], [5.976, 8.633, 9.186], [6.227, 0.199, 9.283], [3.136, 5.47, 9.324], [0.491, 2.638, 9.413], [3.577, 2.874, 9.413], [5.323, 3.616, 9.621], [2.024, 1.698, 9.898], [1.282, 8.288, 9.924], [1.308, 3.947, 10.504], [4.244, 1.348, 10.473], [3.277, 7.498, 10.596], [5.055, 5.82, 10.797], [5.441, 8.235, 11.052], [3.63, 3.762, 11.367], [0.011, 1.874, 11.354], [1.232, 6.135, 11.508], [2.475, 10.1, 11.561], [4.879, 10.241, 12.209], [5.965, 4.144, 12.274], [2.27, 1.987, 12.378], [1.057, 8.341, 12.427], [3.475, 6.083, 12.462], [4.554, 2.18, 13.052], [3.423, 8.396, 13.058], [5.802, 6.465, 13.101], [1.91, 4.296, 13.101], [0.718, 0.194, 13.135], [4.254, 4.446, 13.961], [5.617, 8.714, 13.992], [0.434, 2.474, 13.923], [1.717, 6.597, 13.987], [3.067, 0.307, 13.927], [2.749, 2.612, 14.76], [4.043, 6.769, 14.803], [5.322, 0.584, 14.796], [0.159, 4.744, 14.768], [1.541, 8.872, 14.779], [5.05, 2.844, 15.631], [6.329, 7.008, 15.658], [1.246, 0.774, 15.624], [2.49, 4.908, 15.621], [3.809, 9.066, 15.635], [4.79, 5.14, 16.479], [6.104, 9.306, 16.475], [0.975, 3.066, 16.458], [2.262, 7.204, 16.481], [3.538, 0.979, 16.462], [3.256, 3.248, 17.309], [4.54, 7.405, 17.33], [5.824, 1.177, 17.311], [0.706, 5.319, 17.317], [2.005, 9.482, 17.307], [5.567, 3.468, 18.122], [0.468, 7.618, 18.128], [1.747, 1.392, 18.116], [3.009, 5.536, 18.13], [4.302, 9.705, 18.119], [4.029, 1.586, 18.958], [5.298, 5.731, 18.966], [0.217, 9.89, 18.952], [1.476, 3.653, 18.977], [2.746, 7.812, 18.963], [6.333, 1.798, 19.797], [1.22, 5.941, 19.805], [2.506, 10.102, 19.798], [3.774, 3.867, 19.816], [5.043, 8.03, 19.791], [6.072, 4.085, 20.665], [0.958, 8.232, 20.654], [2.256, 1.999, 20.661], [3.515, 6.159, 20.654], [4.818, 10.328, 20.616], [4.553, 2.192, 21.5], [5.786, 6.353, 21.485], [0.717, 0.134, 21.487], [1.982, 4.258, 21.521], [3.246, 8.428, 21.481], [0.447, 2.419, 22.324], [1.712, 6.528, 22.29], [3.094, 0.324, 22.297], [4.267, 4.483, 22.311], [5.511, 8.684, 22.273]]}}], "run_times": ["structure search with the learned potential PET-MAD (216 atoms): 920 s on 16 vCPUs (Intel Xeon).", "r²SCAN relaxation in our DFT code (216 atoms): 459 s on 16 vCPUs (AMD EPYC).", "r²SCAN single point in our DFT code (216 atoms): 609 s on 60 vCPUs (AMD EPYC)."]}